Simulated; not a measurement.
{"formula": "LaYIr2Ga2", "space_group": "P-3m1", "property": "Mössbauer parameters", "of": {"nucleus": "193Ir"}, "method": {"name": "r²SCAN", "program": "dft", "known_error": "These runs use's own PAW data, which differ from the ground state's."}, "notes": ["Spin–orbit coupling is left out, which can move the gradients at and beside Ir. In our tests it moved some heavy elements' by next to nothing, and Bi's in Bi₂Se₃ by over half."], "structure": {"cell": {"a": 4.345, "c": 7.684}, "sites": [["La", "1a", 0, 0, 0], ["Y", "1b", 0, 0, 0.5], ["Ir", "2d", "1/3", "2/3", 0.2714], ["Ga", "2d", "1/3", "2/3", 0.7247]], "relaxed_in": "r²SCAN", "starting_structure": "a calculated one from the Alexandria database"}, "values": {"sites": {"Ir": {"isomer_shift_mm_per_s": 1.2, "quadrupole_splitting_mm_per_s": 5.22, "Vzz_1e21_V_per_m2": 33.8, "asymmetry": 0, "Vzz_axis": "along c"}}}, "ground_state": {"method": "r²SCAN", "program": "dft", "energy_above_hull_meV_per_atom": 38, "magnetic_order": "none"}, "notes_on_the_results": {"notes": ["The parameters are for atoms at rest. Velocities are for the γ ray of 73 keV. The splitting has the sign of eQVzz, for the ground level's tabulated quadrupole moment Q of +751 mb (Stone, IAEA, INDC(NDS)-0833, 2021).", "By Löwdin's projections in the DFT code, Ir's d orbitals hold 8.15 electrons, and dxy + dx²−y² − (dxz + dyz)/2 − dz² is −0.09, with z along the axis of Vzz. These counts move charge from anions to cations, so they compare only between sites with like neighbours, and to about 0.03 electron. A positive imbalance makes Vzz more positive, but uneven p orbitals, which aren't counted, often outweigh it.", "The isomer shift is against Ir metal, from the density at the nucleus by a straight line that is fitted to the measured shifts of 7 sites. So few sites make the known error itself unsure, and five of them are complex ions, which we calculated in salts of our own choice."]}, "run_times": {"this_property": ["r²SCAN single point with electric field gradients (6 atoms, 3,600 k-points): 81 s on 4 vCPUs (Intel Xeon).", "r²SCAN single point with electric field gradients on a coarser k-mesh as a check (6 atoms, 1,944 k-points): 34 s on 4 vCPUs (Intel Xeon).", "r²SCAN single point (6 atoms, 972 k-points): 22 s on 4 vCPUs (Intel Xeon).", "Together these used 9.1 vCPU-minutes."]}}